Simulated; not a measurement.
{"formula": "Mg3Ga4Ge2", "space_group": "P-62m", "property": "plasma frequency and Fermi velocity", "method": {"name": "r²SCAN", "program": "The DFT code and BoltzTraP2 26.3.1", "known_error": "In our tests on 28 metals, its plasma frequencies missed the measured ones by 13% in the median and were mostly too high, most of all in the magnets Fe and FeSn, at 1.7 and 2.6 times the measured."}, "notes": ["BoltzTraP2 interpolated the bands from 288 irreducible k-points. The sums over the Fermi surface are at 300 K, without spin–orbit coupling. The plasma frequency is Drude's, unscreened. All electrons are taken to have one mean free path λ, which isn't calculated. Correlations that make electrons heavier are left out."], "values": {"plasma_frequency_eV": 5.7, "rms_fermi_velocity_1e5_m_per_s": 8.37, "resistivity_times_mean_free_path_1e-16_ohm_m2": 13.6, "lowest_plasma_frequency_eV": 5.65, "highest_plasma_frequency_eV": 5.73, "resistivity_times_mean_free_path_along_best_axis_1e-16_ohm_m2": 13.1, "resistivity_times_mean_free_path_along_worst_axis_1e-16_ohm_m2": 13.9}, "structure": {"cell": {"a": 6.916, "c": 4.049}, "sites": [["Mg", "3f", 0.4111, 0, 0], ["Ga", "1a", 0, 0, 0], ["Ga", "3g", 0.7435, 0, 0.5], ["Ge", "2d", "1/3", "2/3", 0.5]], "relaxed_in": "r²SCAN", "starting_structure": "a calculated one from the Alexandria database"}, "ground_state": {"method": "r²SCAN", "program": "dft", "energy_above_hull_meV_per_atom": 100, "magnetic_order": "none"}, "notes_on_the_results": {"notes": ["The plasma frequency is 5.73 eV in the ab plane and 5.65 along c, with a root mean square of 5.70. On their own k-mesh, these sums have 0.33 states per eV and atom at the Fermi level.", "The resistivity times λ is 13.9 × 10⁻¹⁶ Ω m² in the ab plane and 13.1 along c, with a harmonic mean of 13.6."]}, "run_times": {"this_property": ["r²SCAN single point with band energies (9 atoms, 360 k-points, bands at 56 k-points): 11 s on 4 vCPUs (AMD EPYC).", "r²SCAN single point with band energies, 4 runs (9 atoms, 360 k-points): from 10 s (bands at 126 k-points) to 16 s (bands at 320 k-points) on 16 vCPUs (AMD EPYC), summing to 53 s.", "BoltzTraP2, band interpolation and Boltzmann transport, 3 runs (9 atoms, 7 bands): from 13 s (126 irreducible k-points) to 14 s (56 irreducible k-points) on 4 vCPUs (AMD EPYC), summing to 40 s.", "Together these used 18 vCPU-minutes."]}}